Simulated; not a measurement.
{"formula": "CaAl2Se2S2", "space_group": "Cccm", "property": "relaxed structure and formation energy", "method": {"name": "r²SCAN", "program": "dft", "known_error": "On compounds other than oxides and halides in our tests, it missed measured formation enthalpies by 0.06 eV per atom and volumes by 1.6% on average. Its competing phases and elements may have used one too. Put on one zero, their energies agreed within 0.13 meV per atom in nine of ten, but about one magnetic run in fifty ended in another state."}, "notes": ["A learned potential took the relaxation's first steps, and DFT finished it. No distortion of lower symmetry was looked for, except any that an order of spins or orbitals brings, so the crystal may be unstable against one.", "The hull is built from a list of measured and predicted phases of these elements, in the same method. Most of those were relaxed by a learned potential and then loosely by DFT, which in a few left the potential's cell as it was.", "The formation energy is relative to fcc Ca, fcc Al, trigonal Se and orthorhombic S₈.", "Our list of phases has no other structure of this formula, so none was compared.", "The gap in r²SCAN is typically 20 to 30% too narrow, by our tests."], "structure": {"cell": {"a": 6.097, "b": 10.327, "c": 10.559}, "sites": [["Ca", "4a", 0, 0, 0.25], ["Al", "8l", 0.0075, 0.2639, 0], ["Se", "8k", 0.25, 0.25, 0.3289], ["S", "8l", 0.227, 0.0849, 0]], "relaxed_in": "r²SCAN", "before_relaxation": {"source": "a calculated one, made by putting other elements into a structure from the Materials Project or the Crystallography Open Database and relaxing it with the learned potential PET-OMat", "space_group": "Cccm", "cell": {"a": 6.122, "b": 10.434, "c": 10.58}, "sites": [["Ca", "4a", 0, 0, 0.25], ["Al", "8l", 0.008, 0.264, 0], ["Se", "8k", 0.25, 0.25, 0.3275], ["S", "8l", 0.226, 0.0852, 0]]}}, "values": {"formation_energy_eV_per_atom": -1.508, "energy_above_hull_meV_per_atom": 15, "cohesive_energy_eV_per_atom": 4.4, "band_gap_eV": 3.77, "gap_is_direct": false, "least_direct_gap_eV": 3.89, "density_g_per_cm3": 3.16, "volume_Å3_per_atom": 23.74, "magnetic_order": "none", "dimensions_of_bonding": 3, "is_polar": false, "nearest_neighbours_Å": {"Al–S": 2.25, "Al–Se": 2.4, "Ca–S": 3.11}, "neighbours": {"Ca": "4 S at 3.11 Å and 4 Se at 3.11 Å", "Al": "2 S at 2.25 and 2.28 Å and 2 Se at 2.40 Å [AlS₂Se₂ tetrahedron, angles 98 to 121°]", "Se": "2 Al at 2.40 Å (82° apart) and 2 Ca at 3.11 Å", "S": "2 Al at 2.25 and 2.28 Å (82° apart) and 2 Ca at 3.11 Å"}, "shortest_distances_of_other_pairs_Å": {"Al–Al": 2.97, "Ca–Al": 3.79}, "lowest_mixture_of_other_formulas": [{"formula": "CaAl2S4", "space_group": "Fddd", "share_of_atoms": 0.5, "formation_energy_eV_per_atom": -1.638, "structure_is_from": "the Materials Project"}, {"formula": "CaAl2Se4", "space_group": "Fddd", "share_of_atoms": 0.5, "formation_energy_eV_per_atom": -1.407, "structure_is_from": "OQMD"}], "energy_above_that_mixture_meV_per_atom": 15}, "notes_on_the_results": {"notes": ["Through its 4 Se and 4 S, Ca shares edges with 2 Ca and 4 Al, and corners with 4 Ca and 8 Al. Through its 2 Se and 2 S, Al shares edges with 2 Ca and 2 Al, and corners with 4 Ca.", "No moments survive from a start with parallel spins.", "The band gap is indirect, from a point near k = (0, 0.46, 0) to Γ. At their nearest, the two edges' k-points lie 0.28 Å⁻¹ apart. The least direct gap lies at Γ. Here k is in the reciprocal axes of the conventional cell."]}, "run_times": {"relaxation_and_ground_state": ["The learned potential PET-MAD, first guess at the structure, which DFT may not use (14 atoms): 16 s on 4 vCPUs (Intel Xeon).", "r²SCAN single point, 2 runs (14 atoms): 16 s (120 k-points) and 17 s (32 k-points, spin-polarised) on 4 vCPUs (AMD EPYC).", "r²SCAN relaxation (14 atoms, 32 k-points, 5 steps): 21 s on 4 vCPUs (AMD EPYC).", "r²SCAN single point with band energies (14 atoms, 32 k-points, bands at 57 k-points): 12 s on 16 vCPUs (AMD EPYC).", "r²SCAN single point with band energies, 2 runs (14 atoms, 32 k-points): 15 s (bands at 19 k-points) and 15 s (bands at 10 k-points) on 4 vCPUs (AMD EPYC).", "Together these used 9.9 vCPU-minutes."]}}